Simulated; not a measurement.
{"formula": "CsGdS2", "space_group": "R-3m", "property": "Bader charges", "method": {"name": "r²SCAN+rVV10, with Bader's analysis of the density", "program": "our DFT code", "known_error": "In our tests on over 100 crystals, our DFT code's and VASP's mean charges of an element differed by 0.01 e in the median, and by about 0.3 e at most, in perchlorates, where our DFT code's match a calculation with all the electrons."}, "notes": ["A Bader charge is not an oxidation state: in a salt it's usually smaller, and in an alloy it also counts how the atoms share the space.", "Our own script averages the atoms' charges, and gives any maximum of the density on a bond between two like atoms of a non-metal or metalloid to those atoms.", "The remaining notes are on the crystal's structure and ground state.", "The gap in r²SCAN+rVV10 is typically 20 to 30% too narrow, by our tests.", "r²SCAN+rVV10 can choose the wrong magnetic order, or give one to a crystal that really has none."], "values": {"mean_charges_e": {"Cs": 0.79, "Gd": 1.94, "S": -1.36}, "mean_basin_volumes_Å3": {"Cs": 35.4, "Gd": 17.0, "S": 32.4}}, "structure": {"cell": {"a": 4.106, "c": 24.085}, "sites": [["Cs", "3a", 0, 0, 0], ["Gd", "3b", 0, 0, 0.5], ["S", "6c", 0, 0, 0.2281]], "relaxed_in": "r²SCAN+rVV10", "starting_structure": "a measured one from the Crystallography Open Database"}, "ground_state": {"method": "r²SCAN+rVV10", "program": "our DFT code", "energy_above_hull_meV_per_atom": 0, "magnetic_order": "antiferromagnetic"}, "run_times": {"this_property": ["Our DFT code, r²SCAN+rVV10 single point with Bader charges (8 atoms, 196 k-points, spin-polarised): 32 s on 16 vCPUs (AMD EPYC)."]}}